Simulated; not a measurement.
{"formula": "Zn3O(SO4)2", "space_group": "P2_1/m", "property": "spin–orbit splittings at the band edges", "method": {"name": "r²SCAN with spin–orbit coupling", "program": "dft", "known_error": "In our tests on 11 semiconductors with no atom heavier than tellurium, r²SCAN's split-off energies were typically 5% under the measured ones (in Carrier and Wei, arXiv:cond-mat/0403409), while its gaps are usually too narrow, and its spin splittings have had only one test against measurement (Sakano et al., arXiv:1205.3005)."}, "notes": ["The bands, and so the gap, were made self-consistent with spin–orbit coupling, with no atom moved.", "The crystal has an inversion, which with time reversal keeps every level twofold, so no band's spins are split.", "The remaining notes are on the crystal's structure and ground state.", "The gap in r²SCAN is typically 20 to 30% too narrow, by our tests."], "values": {"r²SCAN_gap_without_the_coupling_eV": 4.17, "r²SCAN_gap_with_the_coupling_eV": 4.17, "valence_top_at": "Γ", "conduction_bottom_at": "Γ", "valence_spin_splitting_meV": 0, "valence_spin_splitting_coefficient_α_eV_Å": 0, "conduction_spin_splitting_meV": 0, "conduction_spin_splitting_coefficient_α_eV_Å": 0}, "structure": {"cell": {"a": 7.398, "b": 6.651, "c": 7.929, "beta": 117.79}, "sites": [["Zn", "2a", 0, 0, 0], ["Zn", "2e", 0.1668, 0.25, 0.7782], ["Zn", "2e", 0.3741, 0.25, 0.2573], ["S", "2e", 0.5559, 0.25, 0.7146], ["S", "2e", 0.8491, 0.25, 0.3003], ["O", "2e", 0.1301, 0.25, 0.0082], ["O", "2e", 0.3984, 0.25, 0.5139], ["O", "2e", 0.4536, 0.25, 0.8359], ["O", "2e", 0.6342, 0.25, 0.258], ["O", "2e", 0.9794, 0.25, 0.5061], ["O", "4f", 0.1092, 0.5698, 0.7874], ["O", "4f", 0.3106, 0.5703, 0.2422]], "relaxed_in": "r²SCAN", "starting_structure": "a measured one from the Crystallography Open Database"}, "ground_state": {"method": "r²SCAN", "program": "dft", "energy_above_hull_meV_per_atom": 6, "magnetic_order": "none"}, "notes_on_the_results": {"notes": ["Without the coupling, neither edge is a threefold level that lies clear of the other bands, so no split-off energy is given."]}, "run_times": {"this_property": ["r²SCAN+SOC single point with band energies (28 atoms, 36 k-points, with a search for the band edges): 8.9 min on 16 vCPUs (AMD EPYC)."]}}